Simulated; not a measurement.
{"material": "amorphous Ge₃₈Sb₁₁Se₅₁", "family": "infrared chalcogenide glasses", "design": {"base": "Se", "second": "Sb", "second_percent": 11, "third": "Ge", "third_percent": 38, "fourth": null, "fourth_percent": 0}, "nominal_atomic_percent": {"Ge": 38.0, "Sb": 11.0, "Se": 51.0}, "method": "A learned potential (a NEP) cooled 6 melts of about 100 atoms (starting temperature 1200 K) at 0.7 K/ps, under 0.3 GPa, and another, PET-MAD, annealed them. r²SCAN+rVV10 then relaxed each glass's atoms and volume at 0 K. The melts were cooled under a load, which was chosen to bring six trial glasses near their measured densities. So fast a quench leaves more disorder than a real glass has, and the composition may really crystallise or unmix. The cells were relaxed in r²SCAN+rVV10 at one k-point, without spin, first by VASP and then more tightly by our DFT code, which moved a cell's atoms by up to 0.30 Å. The density, the neighbours, the spectrum and HSE06's levels are our DFT code's, of the cells as it left them. The moduli, the formation energy and any dielectric constant are VASP's, of the cells as VASP had left them. A cell counts as relaxed if no force is over 0.15 eV/Å. A learned potential proposes how the ions follow a strain or a field, and directions in which it slides are pinned. That can leave one cell's modulus a fifth too high. The moduli are Voigt's averages, an upper bound. Neighbours are counted within 0.4 Å of the sum of their covalent radii but not across four-membered rings, and their means are over the atoms. The mean bond length averages each kind of bond's median. The formation energy is from the elements' crystals and molecules, whose runs had their own cutoff and k-meshes, with no correction. The electrons' responses are plain r²SCAN's. The spectrum is our DFT code's, of independent electrons on a 2×2×2 mesh, with the empty bands raised by HSE06's shift. Tauc's line is fitted where α is 100,000 to 400,000 per cm. The index is at 1550 nm, from that spectrum alone. The index leaves out the defects' absorption, below the Tauc gap or under 0.25 eV in r²SCAN. From that cut up to the foot of the range of Tauc's fit, or to 0.2 eV above the cut if that is higher, ε₂ is capped by a curve of Tauc's form, (1 − cut/E)², which is scaled to meet the spectrum there, so that ε₂ falls to zero with no step. That shape is a choice. The index's standard error holds the cut and the cap still. A nearly gapless cell's index can be a fifth from the others'. In plain r²SCAN the mean gap of the cells is 0.64 eV at Γ, but 0.48 eV on the spectrum's mesh, so a gap at Γ can overstate a cell's band gap.", "check_against_measurements": {"summary": "Against measurements on chalcogenide films and glasses, this method's mean error, and its root-mean-square error in a change, were: density 3% low and 4% (32 cases, and 1 with no value); Young's modulus 14% low and 20% (32 cases); index 7% high and 11% (18 cases); dielectric constant κ 4% high and 24% (8 cases, and 2 with no value); Tauc gap 22% low and 29% (27 cases). Over amorphous materials of all sorts, they were 1% high and 2% for 50 bond lengths, and 1% high and 13% for 53 coordination numbers. Between like materials the Tauc gap did no better than predicting no change. There were too few cases to judge dielectric constant κ. No formation energy or thermal conductivity was compared. The check didn't have the cap on the spectrum, or our DFT code's relaxation, spectra and levels, so the errors with those are untested.", "properties": {"density": {"bar": "met", "least_change_taken_as_resolved": "10%"}, "Young's modulus": {"bar": "missed, with an error in a change of 20%, against a bar of 13% and 44% for predicting no change", "least_change_taken_as_resolved": "22%"}, "refractive index": {"bar": "missed, with an error in a change of 11%, against a bar of 3.5% and 22% for predicting no change", "least_change_taken_as_resolved": "13%"}, "mean bond length": {"bar": "missed, with an error in a change of 2.7% among films, against a bar of 2% and 22% for predicting no change", "least_change_taken_as_resolved": "4%"}, "mean coordination number": {"bar": "missed, with an error in a change of 13% (15% among films), against a bar of 10% and 69% for predicting no change", "least_change_taken_as_resolved": "17%"}}, "failed": {"Tauc gap, between like materials": "an error in a change of 29%, against a bar of 9% and 24% for predicting no change"}}, "density_g_per_cm3": {"mean": 4.876, "standard_error": 0.022, "cells": 6}, "youngs_modulus_gpa": null, "refractive_index": {"mean": 3.365, "standard_error": 0.046, "cells": 6}, "static_dielectric_constant": {"mean": 19.466, "standard_error": 0.728, "cells": 3}, "tauc_gap_ev": {"mean": 0.972, "standard_error": 0.066, "cells": 6}, "mean_coordination": {"mean": 2.893, "standard_error": 0.022, "cells": 6}, "mean_bond_length_angstrom": {"mean": 2.511, "standard_error": 0.005, "cells": 6}, "formation_energy_ev_per_atom": {"mean": -0.126, "standard_error": 0.003, "cells": 6}, "reuss_lower_bound_on_youngs_modulus_gpa": null, "neighbours": {"Ge": {"Ge": {"number": 0.626, "median_distance_angstrom": 2.543}, "Sb": {"number": 0.273, "median_distance_angstrom": 2.705}, "Se": {"number": 2.643, "median_distance_angstrom": 2.453}}, "Sb": {"Ge": {"number": 0.939, "median_distance_angstrom": 2.705}, "Sb": {"number": 0.485, "median_distance_angstrom": 2.908}, "Se": {"number": 1.758, "median_distance_angstrom": 2.636}}, "Se": {"Ge": {"number": 1.967, "median_distance_angstrom": 2.453}, "Sb": {"number": 0.38, "median_distance_angstrom": 2.636}}}, "spectrum": {"note": "Near and below the gap it includes the defect states that so fast a quench leaves. There one cell's transition can dominate, and so coarse a mesh can exaggerate it. Points that those lowest transitions dominate are left out.", "photon_energy_ev": [1.0, 1.5, 2.0, 2.5, 3.0, 3.5, 4.0], "epsilon_2": [2.005, 3.504, 5.915, 8.601, 10.063, 11.117, 11.735]}, "each_cells_hse06_gap_between_levels_at_gamma_ev": [0.796, 1.031, 1.203, 0.57, 0.758, 1.127], "hse06_shift_of_the_spectrum_ev": 0.347, "each_cells_refractive_index": [3.347, 3.312, 3.302, 3.334, 3.582, 3.303], "notes_on_the_results": {"why_null": "Values of youngs_modulus_gpa and reuss_lower_bound_on_youngs_modulus_gpa that aren't known to be sound are left out.", "remarks": ["Cell 4 gave no response to a field. As VASP had left it, its gap in r²SCAN is under 0.25 eV, which is too narrow for a finite field.", "Cell 4 gave no elastic constants. They came out unstable, which this method's noise can cause.", "HSE06's highest filled and lowest empty levels at Γ may be a defect's.", "HSE06's shift is how much further apart it puts the six levels on each side of the gap, on average, than r²SCAN does.", "Tauc's line is fitted to the cells' mean r²SCAN spectrum of independent electrons, raised by HSE06's shift, where α is 100,000 to 400,000 cm⁻¹.", "The cells that have a spectrum have a mean density of 4.876 g/cm³.", "The index depends on the place and the shape of its cut. With a linear ramp from 0.2 eV below the cut to 0.2 eV above it, in place of the cap, it would be 3.495."]}, "run_times": ["melt and quench on a learned NEP in LAMMPS, and an anneal on PET-MAD-S 1.6, 6 runs (96 to 104 atoms): 1,081 to 1,480 s each on 4 vCPUs (AMD EPYC).", "r²SCAN+rVV10 relaxation in our DFT code, 6 runs (96 to 104 atoms): 69 to 139 s each on 8 vCPUs (AMD EPYC).", "r²SCAN optical spectrum and HSE06 levels in our DFT code, 6 runs (96 to 104 atoms): 100 to 172 s each on 16 vCPUs (AMD EPYC)."]}